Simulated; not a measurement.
{"formula": "Nb3Cr2Ru", "space_group": "P4/mmm", "property": "Mössbauer parameters", "of": {"nucleus": "99Ru"}, "method": {"name": "r²SCAN", "program": "dft", "known_error": "In our tests its isomer shifts missed 11 measured ones by 0.06 mm/s on average, of a range of 1.9."}, "notes": ["The parameters are for atoms at rest. Velocities are for the γ ray of 89.4 keV. The coupling is eQVzz, for the excited level's tabulated quadrupole moment Q of +231 mb (Stone, IAEA, INDC(NDS)-0833, 2021).", "The hyperfine field rests on the calculated magnetic order, leaves out its orbital and dipolar parts, which can be as large, and isn't given as a value. In our tests on two oxides, with parallel spins, it was 0.9 and 2.9 times the measured one.", "The isomer shift is against Ru metal, from the density at the nucleus by a straight line that is fitted to the measured shifts of 11 sites. Four of those are complex ions, which we calculated in salts of our own choice. We haven't compared this nucleus's calculated couplings with measured ones.", "The gradients are those of the magnetic state, whose order, uneven filling of the orbitals or slight distortion can give a site a gradient or an asymmetry that the structure's symmetry forbids.", "The remaining notes are on the crystal's structure and ground state.", "r²SCAN puts the magnetic metals Cr, Fe and Co too low in energy beside many of their compounds, so one that has been made can seem unstable, most of all where that element is among its competing phases.", "r²SCAN can give a metal moments that are too large, or that the real one lacks, and can choose the wrong order."], "structure": {"cell": {"a": 3.111, "c": 9.38}, "sites": [["Nb", "1a", 0, 0, 0], ["Nb", "2g", 0, 0, 0.3262], ["Cr", "2h", 0.5, 0.5, 0.1667], ["Ru", "1d", 0.5, 0.5, 0.5]], "relaxed_in": "r²SCAN", "starting_structure": "a guess, made by putting other elements into a known structure and scaling its cell"}, "values": {"sites": {"Ru": {"isomer_shift_mm_per_s": 0.05, "quadrupole_coupling_mm_per_s": -0.18, "Vzz_1e21_V_per_m2": -2.29, "asymmetry": 0, "Vzz_axis": "along c", "contact_hyperfine_field_T": null}}}, "ground_state": {"method": "r²SCAN", "program": "dft", "energy_above_hull_meV_per_atom": 111, "magnetic_order": "ferromagnetic"}, "notes_on_the_results": {"notes": ["At Ru the calculation gives a contact hyperfine field of +3.5 T, counted as positive along the crystal's net spin moment.", "By Löwdin's projections, Ru's d orbitals hold 7.32 electrons, and dxy + dx²−y² − (dxz + dyz)/2 − dz² is +0.06, with z along the axis of Vzz. These counts move charge from anions to cations, so they compare only between sites with like neighbours, and to about 0.03 electron. A positive imbalance makes Vzz more positive, but uneven p orbitals, which aren't counted, often outweigh it."]}, "run_times": {"this_property": ["r²SCAN single point with electric field gradients, 2 runs (6 atoms, spin-polarised): 24 s (2,000 k-points) and 40 s (4,056 k-points) on 16 vCPUs (AMD EPYC).", "r²SCAN single point (6 atoms, 968 k-points, spin-polarised): 45 s on 4 vCPUs (AMD EPYC).", "Together these used 20 vCPU-minutes."]}}